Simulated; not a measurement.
{"formula": "Sr2Ni3Ge5", "space_group": "Ibam", "property": "orbital make-up of the electronic states", "method": {"name": "r²SCAN, with Löwdin's projections of the states", "program": "our DFT code", "known_error": "In our tests on 61 crystals, our DFT code and VASP agreed within 0.05 eV on a centre and 1 point on a share nine times in ten, but another choice of orbitals often changes a share by 10 to 60% of itself, and typically moves a centre by 0.1 eV, or by 0.3 for an early metal's d and 0.7 for a metal's p."}, "notes": ["Our DFT code projects the states on free atoms' orbitals, made orthogonal by Löwdin's method, and our own script averages over energy, so counts and shares are approximate.", "A shell's centre is the mean energy of the middle 80% of its filled states, over all its element's atoms, and its marks are the means around their 10% and 90% points. Its count includes its share of the bonds, so a formally empty shell has one too.", "Energies are from the Fermi level, and states are counted down to −12 eV, or −17 for Ge 4s and Ge 4p. A shell may have gaps between its marks, so its centre is a mean and needn't be a level. Weight in a distant band can pull a mark far out, and the centre too.", "Densities of states are of both spins, and are converged to about 5%, except beside narrow peaks and in dips. Those at the Fermi level are averaged over about 0.1 eV, so beside a steep edge they take in its tail.", "The rest of the states lies in shells that aren't named, such as most elements' outer s, or in no orbital, as between the atoms. Most metals' empty p shells aren't projected on, so their neighbours' counts and shares take in part of that weight.", "The empty d shell of Sr is projected on for the shares, and not for the counts.", "The d shell of Sr is wide enough to take in part of the neighbours' states, so its weight at the Fermi level can be too high."], "structure": {"cell": {"a": 10.037, "b": 11.94, "c": 5.952}, "sites": [["Sr", "8j", 0.2415, 0.3682, 0], ["Ni", "4a", 0, 0, 0.25], ["Ni", "8j", 0.1125, 0.6303, 0], ["Ge", "4b", 0.5, 0, 0.25], ["Ge", "8g", 0, 0.2429, 0.25], ["Ge", "8j", 0.1465, 0.1044, 0]], "relaxed_in": "r²SCAN", "starting_structure": "a calculated one from the Alexandria database"}, "values": {"filled_shells": {"Ni 3d": {"electrons_per_atom": 8.9, "centre_eV": -1.98, "lower_mark_eV": -3.3, "upper_mark_eV": -0.9}, "Ge 4s": {"electrons_per_atom": 1.5, "centre_eV": -8.63, "lower_mark_eV": -11.2, "upper_mark_eV": -3.8}, "Ge 4p": {"electrons_per_atom": 3.1, "centre_eV": -3.17, "lower_mark_eV": -7.1, "upper_mark_eV": -0.7}}, "states_at_the_fermi_level_per_eV_per_atom": 0.36, "mean_states_per_eV_per_atom_in_ranges_from_the_fermi_level": {"−1.5 to 0 eV": 0.71, "−0.3 to 0 eV": 0.41, "0 to 0.3 eV": 0.38, "0 to 1.5 eV": 0.32}, "shares_at_the_fermi_level_percent": {"Ge 4p": 38, "Ni 3d": 34, "Sr 4d": 15, "Ge 4s": 6, "the rest": 6}, "states_at_the_fermi_level_per_eV_per_atom_of_its_element": {"Sr 4d": 0.27, "Ni 3d": 0.41, "Ge 4s": 0.04, "Ge 4p": 0.27}}, "ground_state": {"method": "r²SCAN", "program": "our DFT code", "energy_above_hull_meV_per_atom": 17, "magnetic_order": "none"}, "notes_on_the_results": {"notes": ["Within 1.5 eV of the Fermi level the density of states, per eV and atom and averaged over about 0.1 eV, is highest (1.33) at the lower end of that range. Within 1.5 eV of the Fermi level it is lowest (0.22) at +1.45 eV."]}, "run_times": {"this_property": ["Our DFT code, r²SCAN single point with density of states, 2 runs (20 atoms, 7×7×7 k-mesh, 13×13×13 k-mesh for the density of states): 1.8 min each on 16 vCPUs (AMD EPYC).", "Of these, the runs added for the analysis of the shells (methods run: r²SCAN) used 28 vCPU-minutes.", "Of these, the runs added for the analysis of the Fermi level (methods run: r²SCAN) used 28 vCPU-minutes.", "A calculation may also rest on runs that weren't added for it."]}}